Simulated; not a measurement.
{"what": "Modifying a surface, as before an etch: O replaced by 2 F, on fluorinated α-Al₂O₃(0001), with 15.3 bridging F per nm²", "coverage": "1 exchange in the cell, which is 0.7 per nm², or 1/7 for each (1×1) cell of the unreconstructed face", "series": "The coverage changes, through 1, 2, 3, 4 and 6 in the cell.", "method": "Plane-wave PAW DFT in our DFT code, with a smooth cutoff centred on 570 eV, a Γ-centred 2×2 mesh, a dipole correction, and Gaussian smearing of 0.02 eV, extrapolated to zero. Slabs and gases were relaxed in r²SCAN+rVV10. RPBE, rev-vdW-DF2 and HSE06 are single points on the r²SCAN+rVV10 structures and lattice, and of those only rev-vdW-DF2 has dispersion. The cell keeps the untreated lattice, so a modified layer can be strained. Energies have no zero-point, thermal or spin–orbit terms, and none is a barrier. Each slab's energy had a search for lower electronic states, spin-polarised ones included (a lighter one in HSE06). Each gas is the lowest of a few shapes, in each functional's own lowest spin, which needn't be the measured ground state.", "starting_surface": "Al₄₂F₄₂O₄₂, over 137.0 Å². The slab was cut from the bulk crystal, with 4 Al–O₃–Al layers, of which the lowest is held. Each outer Al and its three O were replaced by three F. Its back has the same ending, which is held too.", "search": "Basin hopping with short anneals, on the learned potentials PET-MAD-XS and PET-MAD-S (1.6), which have no spin, tried 4,844 structures, with the added atoms on the surface, in its bonds and beneath it. The surface's own atoms could move, but none was added or lost beyond the exchange, which fixes only the net composition. A structure didn't count if a molecule had come off, if two like added atoms had bonded, if one lay among the held atoms, or if it stood over 6 Å above the starting top. DFT calculated 5 of them and relaxed 1, with PET-MAD-S choosing the optimiser's steps. The lowest in this cell needn't be the real surface's form, nor one that it can reach.", "known_errors": "This surface's values haven't been checked against measurements. On elemental metals, r²SCAN+rVV10 overbound 14 measured adatoms by a mean 12% of their bonds (0.41 eV), and RPBE erred by 5%. Against nine measured enthalpies of reactions among main-group gases, the bare electronic energies were off by a mean 2% (0.16 eV) in r²SCAN+rVV10, 8% in RPBE, 5% in rev-vdW-DF2 and 2% in HSE06. Against four of tungsten's fluorides, which also lack spin–orbit coupling, r²SCAN+rVV10 overbound by a mean 7% (0.9 eV). Removal energies haven't been checked against measurements, and aren't etch rates. They can jump by several eV between coverages, with how well the hole heals. Of about 1,600 whose remaining atoms another calculation also reached, a fifth were over 10% lower with the rest in its lowest known form. RPBE's removal energies can be far below the others'. In one test each on Si, TiN and HfO₂, relaxing the slabs in RPBE at its own volume raised them by 1, 5 and 19% (up to 0.65 eV), which closed under a fifth of that difference. A second search, twice as hard and from another seed, ended over 0.05 eV a cell above or below the first in 3 of 78 plain overlayers, and in 33 of 76 rebuilt layers. Those 33 differed by a median 3% of the mean reaction energy (0.04 eV), and four by over 10%. On the same structures and one k-point, VASP differed from our DFT code by a mean 0.7% in both 173 reaction energies (0.01 eV) and 100 removal energies (0.03 eV). Lower structures can still have been missed. A rebuilt layer's shift of levels depends on the structure that its search ended in, which all the methods share. In 76 such layers a second search moved it by a mean 22% (0.24 eV) in r²SCAN+rVV10, and by up to 2 eV, with a change of sign. It moved 78 plain overlayers' shifts by a mean 4%, and seven of those by 0.05 to 0.5 eV.", "lowest_structure_in_r²SCAN+rVV10": "Back bonds broken in the cell, besides those of the atoms that were exchanged: 2. Added atoms that lie beneath a neighbour: 1. Atoms other than H, N, O, S and halogens that lie over 1.2 Å from the starting places that they best match: 1 Al (up to 1.6 Å; 1 lifted by over 1.5 Å, and at most 1.6).", "reaction_energies_eV (negative is downhill)": [{"reaction": "O(surface) + 2 HF(g) → 2 F(surface) + H₂O(g)", "mean_from_the_starting_surface": {"r²SCAN+rVV10": -0.13, "RPBE": -0.25, "rev-vdW-DF2": -0.15, "HSE06": -0.03}, "methods_on_its_sign": "too near zero to tell"}, {"reaction": "O(surface) + F₂(g) → 2 F(surface) + 1/2 O₂(g)", "mean_from_the_starting_surface": {"r²SCAN+rVV10": -3.27, "RPBE": -3.28, "rev-vdW-DF2": -3.15, "HSE06": -3.23}, "methods_on_its_sign": "they agree"}], "taking_off_an_atom": {"about": "The energy to take one atom of the surface into the gas, alone or with ligands from within 5 Å. PET-MAD-S ranked up to 12 unlike atoms that have enough within that reach, mostly with only their own and the nearest others, and DFT relaxed what the easiest of those left behind. That had no further search, so each value is an upper bound on its reaction's energy in this cell. A lone atom was taken from a modified site. Bonds and moves are net changes, since a like atom can drop into the hole. Only these products were tried.", "from_this_surface": [{"leaves_as": "AlF₃(g)", "its_unpaired_electrons_in_r²SCAN+rVV10": 0, "energy_eV": {"r²SCAN+rVV10": 3.88, "RPBE": 2.09, "rev-vdW-DF2": 3.27, "HSE06": 3.05}, "methods_on_the_sign": "they agree", "bonds_cut": {"Al–F": 3}, "its_ligands": "It had 3 of its 3 ligands already.", "atoms_tried": 1, "largest_move_of_the_rest_Å": 0.25}]}, "the_modified_layer": {"about": "All in r²SCAN+rVV10, as means over each group. For the surface's own atoms, two numbers are the values before and after the modification. Bonds are judged by distance. A back bond joins two of the starting surface's atoms, other than H and terminal groups, and counts as broken once it's 25% longer or another atom has gone into it. ICOHP (more negative for a stronger covalent bond, and not a bond energy) and the bond order ICOBI come from our DFT code's own, still provisional projection, and compare only between bonds of the same elements. Bader's charges are left out where their basins are in doubt. Löwdin's depend on the projection, and show only trends.", "added_atoms": [{"atoms": "1 F, bonded to 3 Al, with at least one of those over 0.6 Å above it", "height_over_those_Å": 0.37, "Bader_charge_e": -0.93, "Löwdin_charge_e": -0.42, "F–Al": {"length_Å": 1.961, "range_Å": [1.86, 2.13], "ICOHP_eV": -3.8, "ICOBI": 0.27}}, {"atoms": "1 F, bonded to 1 Al", "height_over_those_Å": 1.62, "Bader_charge_e": -0.86, "Löwdin_charge_e": -0.52, "F–Al": {"length_Å": 1.624, "ICOHP_eV": -7.95, "ICOBI": 0.7}}], "lowest_and_highest_added_atom_over_the_starting_top_Å": [-2.08, 2.39], "mean_distance_to_the_nearest_like_added_atom_Å": {"F": 4.74}, "the_surface's_atoms": [{"atoms": "3 Al, bonded to 1 F of the added atoms", "rise_Å": 0.03, "Bader_charge_e": [2.6, 2.61], "change_of_Löwdin_charge_e": 0.02, "back_bonds_an_atom": {"before": 6.0, "kept": 5.0, "lost_in_the_exchange": 1.0}, "kept_back_bonds": {"to": "F, O", "length_Å": [1.9, 1.872], "ICOHP_eV": [-4.71, -5.05], "ICOBI": [0.386, 0.414]}}, {"atoms": "1 lifted Al, bonded to 1 F of the added atoms", "rise_Å": 1.6, "Bader_charge_e": [2.62, 2.63], "change_of_Löwdin_charge_e": 0.22, "back_bonds_an_atom": {"before": 6.0, "kept": 3.0, "broken": 2.0, "lost_in_the_exchange": 1.0}, "kept_back_bonds": {"to": "F", "length_Å": [1.757, 1.709], "ICOHP_eV": [-5.74, -6.01], "ICOBI": [0.405, 0.459]}}], "broken_back_bonds_in_the_cell": 2}, "levels_eV": {"about": "The edges are the highest filled and lowest empty levels on the mesh, from the vacuum over the top face. The whole slab's are often states of its untreated back. They are a thin slab's, which may be surface states, and aren't the bulk's ionisation energy or electron affinity.", "edges": {"r²SCAN+rVV10": {"before": {"whole_slab": [-9.32, -1.61]}, "after": {"whole_slab": [-8.66, -1.77]}}, "HSE06": {"before": {"whole_slab": [-10.19, -1.5]}, "after": {"whole_slab": [-9.6, -1.66]}}}, "rise_of_the_vacuum_level_over_the_held_atoms'_potential": {"r²SCAN+rVV10": -0.01, "RPBE": -0.01, "rev-vdW-DF2": -0.01, "HSE06": -0.01}}, "other_structures": {"others_that_r²SCAN+rVV10_relaxed_to_within_0.01_to_0.2_eV_a_cell": 0}, "structure": {"about": "Relaxed in r²SCAN+rVV10, in Cartesian Å, and without its 35 deepest atoms.", "cell": [[12.576, 0.0, 0.0], [-6.288, 10.891, 0.0], [0.0, 0.0, 26.0]], "added": ["F 7.13 6.27 10.70", "F 5.65 6.77 6.23"], "others": ["Al 7.18 6.23 9.08", "F 8.70 5.87 8.41", "F 6.10 5.12 8.36", "F 6.69 7.71 8.35", "F 5.27 9.77 8.35", "F -4.77 10.60 8.32", "F 1.68 6.63 8.32", "F -0.49 1.49 8.32", "F 3.10 4.58 8.32", "F 0.59 4.38 8.32", "F 2.20 9.24 8.32", "F 9.58 1.26 8.32", "F 7.05 0.41 8.32", "F 2.60 1.96 8.31", "F -1.94 3.53 8.31", "F 4.23 7.47 8.31", "F -2.28 10.79 8.31", "F -0.30 9.02 8.31", "F -2.89 8.18 8.29", "F 7.61 3.08 8.29", "F -1.45 6.16 8.28", "F 5.15 2.85 8.28", "Al 0.01 0.04 7.48", "Al 3.62 3.13 7.48", "Al -0.93 4.70 7.47", "Al 8.07 1.58 7.47", "Al 2.69 7.78 7.47", "Al -1.81 9.31 7.47", "Al 5.39 8.36 7.21", "Al 1.78 5.18 7.17", "Al 0.89 9.86 7.17", "Al 10.77 2.09 7.17", "Al 2.71 0.53 7.16", "Al -2.81 6.74 7.10", "Al 6.33 3.72 7.09", "O 6.56 9.44 6.27", "O 3.82 8.75 6.26", "O 11.19 0.49 6.25", "O 8.36 0.11 6.25", "O -0.63 3.23 6.25", "O 1.11 0.97 6.25", "O 0.20 5.64 6.25", "O 2.21 3.60 6.25", "O -0.69 10.30 6.24", "O 2.97 6.34 6.24", "O 4.70 4.11 6.24", "O 1.31 8.26 6.24", "O 3.88 1.68 6.24", "O 6.70 2.04 6.24", "O -2.31 5.15 6.24", "O 9.20 2.51 6.24", "O -1.54 7.90 6.24", "O -3.19 9.84 6.23", "O 8.31 7.22 6.17", "O 7.45 4.74 6.15", "Al -0.02 7.27 5.43", "Al 3.59 10.38 5.43", "Al 5.40 1.04 5.43", "Al 0.89 2.60 5.43", "Al -4.49 8.81 5.42", "Al 8.97 4.13 5.42", "Al 4.42 5.67 5.35", "Al 7.29 6.19 5.00", "Al 3.59 3.09 4.88", "Al -0.91 4.67 4.88", "Al 12.57 0.00 4.88", "Al 2.67 7.79 4.88", "Al 8.08 1.55 4.88", "Al -1.80 9.34 4.88", "O 5.87 5.26 4.10", "O 6.96 7.84 4.10", "O 4.98 9.89 4.08", "O 4.19 7.15 4.07", "O 2.48 9.41 4.07", "O -4.78 10.26 4.07", "O 5.11 2.49 4.07", "O 9.61 0.92 4.07", "O -0.21 1.63 4.07", "O 0.62 4.04 4.07", "O -0.27 8.70 4.07", "O 6.78 0.55 4.07", "O 4.28 0.08 4.07", "O -1.11 6.30 4.07", "O 2.28 2.11 4.07", "O 1.39 6.78 4.07", "O 10.38 3.66 4.06", "O 3.37 4.73 4.06", "O 8.73 5.58 4.05", "O 7.88 3.16 4.04", "O -3.09 8.35 4.04"]}, "run_times": ["r²SCAN+rVV10 relaxation of the starting surface in our DFT code, with other functionals' single points (126 atoms): 353 s on 16 vCPUs (AMD EPYC).", "r²SCAN+rVV10 relaxations of a gas in our DFT code, with other functionals' single points, 5 runs (2 to 4 atoms): 85 to 1,851 s each on 8 vCPUs (AMD EPYC).", "relaxations with the treatment undone, on the learned potential PET-MAD-S (1.6): 180 s on 16 vCPUs (AMD EPYC).", "HSE06 single points in our DFT code, from r²SCAN+rVV10's states (126 atoms): 35 s on one H100.", "basin hopping on the learned potentials PET-MAD-XS and PET-MAD-S (1.6), 2 runs (127 atoms): 1,930 to 2,211 s each on 16 vCPUs (AMD EPYC).", "r²SCAN+rVV10 relaxations of a coverage's candidates in our DFT code, with other functionals' single points (127 atoms): 472 s on 16 vCPUs (AMD EPYC).", "r²SCAN+rVV10 relaxations of the surfaces that products leave behind, in our DFT code, with other functionals' single points (123 atoms): 404 s on 16 vCPUs (Intel Xeon).", "HSE06 single points in our DFT code, from r²SCAN+rVV10's states (127 atoms): 62 s on one H200."]}